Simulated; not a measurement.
{"formula": "Ca2MnRh2", "space_group": "C2/c", "property": "altermagnetism and spin splitting", "method": {"name": "r²SCAN", "program": "dft", "known_error": "Its classing of a given order agreed with a second analysis for all 137 antiferromagnets in our tests, so it is as sure as the calculated order and structure."}, "notes": ["In the calculated order, spins are opposed in all of the Mn–Mn pairs at 3.99 Å and in none at 5.68 Å. The real crystal's pattern can be another.", "The remaining notes are on the crystal's structure and ground state.", "r²SCAN can give a metal moments that are too large, or that the real one lacks, and can choose the wrong order."], "values": {"is_altermagnet": false, "largest_spin_moment_within_a_sphere_μB": 3.8}, "structure": {"cell": {"a": 9.851, "b": 5.675, "c": 7.651, "beta": 102.74}, "sites": [["Ca", "8f", 0.1488, 0.1349, 0.1466], ["Mn", "4e", 0, 0.5984, 0.25], ["Rh", "8f", 0.1327, 0.3562, 0.5041]], "relaxed_in": "r²SCAN", "starting_structure": "a calculated one from the Alexandria database"}, "ground_state": {"method": "r²SCAN", "program": "dft", "energy_above_hull_meV_per_atom": 0, "magnetic_order": "antiferromagnetic"}, "notes_on_the_results": {"notes": ["It isn't an altermagnet, since an inversion takes one spin's atoms to the other's, which makes the two spins' bands the same at every k-point. None of the orders that were searched is one."]}}